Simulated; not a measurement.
{"formula": "V2WRu", "space_group": "Fm-3m", "property": "relaxed structure and formation energy", "method": {"name": "r²SCAN", "program": "dft", "known_error": "On alloys and other crystals with few anions or none in our tests, it missed measured formation enthalpies by 0.05 eV per atom and volumes by 1.5% on average. Its competing phases and elements may have used one too. Put on one zero, their energies agreed within 0.13 meV per atom in nine of ten, but about one magnetic run in fifty ended in another state."}, "notes": ["A learned potential took the relaxation's first steps, and DFT finished it. No distortion of lower symmetry was looked for, except any that an order of spins or orbitals brings, so the crystal may be unstable against one.", "The values with spin–orbit coupling rest on a further run, with no atom moved. All the others leave it out.", "The hull is built from a list of measured and predicted phases of these elements, in the same method. Most of those were relaxed by a learned potential and then loosely by DFT, which in a few left the potential's cell as it was.", "In our tests the cohesive energies of 22 transition metals missed by 0.4 eV per atom on average, and a compound carries its elements' errors in proportion.", "The states at the Fermi level are averaged over about 0.1 eV.", "The formation energy is relative to bcc V, bcc W and hcp Ru.", "Our list of phases has no other structure of this formula, so none was compared."], "values": {"formation_energy_eV_per_atom": -0.242, "energy_above_hull_meV_per_atom": 39, "cohesive_energy_eV_per_atom": 6.14, "band_gap_eV": 0.0, "states_at_fermi_level_per_eV_per_atom": 0.34, "unenhanced_sommerfeld_coefficient_mJ_per_K2_per_mol_of_atoms": 0.8, "density_g_per_cm3": 11.6, "volume_Å3_per_atom": 13.85, "magnetic_order": "none", "formation_energy_with_spin_orbit_eV_per_atom": -0.234, "band_gap_with_spin_orbit_eV": 0.0, "states_at_fermi_level_with_spin_orbit_per_eV_per_atom": 0.29, "dimensions_of_bonding": 3, "is_polar": false, "nearest_neighbours_Å": {"V–Ru": 2.62, "V–W": 2.62}, "neighbours": {"V": "4 W at 2.62 Å, 4 Ru at 2.62 Å and 6 V at 3.03 Å", "W": "8 V at 2.62 Å and 6 Ru at 3.03 Å", "Ru": "8 V at 2.62 Å and 6 W at 3.03 Å"}, "lowest_mixture_of_other_formulas": [{"formula": "V2Ru", "space_group": "I4/mmm", "share_of_atoms": 0.429, "formation_energy_eV_per_atom": -0.374, "structure_is_from": "OQMD"}, {"formula": "V5Ru3", "space_group": "Cmmm", "share_of_atoms": 0.286, "formation_energy_eV_per_atom": -0.367, "structure_is_from": "Alexandria"}, {"formula": "VW7", "space_group": "P4/mmm", "share_of_atoms": 0.286, "formation_energy_eV_per_atom": -0.056, "structure_is_from": "OQMD"}], "energy_above_that_mixture_meV_per_atom": 39}, "structure": {"cell": {"a": 6.051}, "sites": [["V", "8c", 0.25, 0.25, 0.25], ["W", "4a", 0, 0, 0], ["Ru", "4b", 0.5, 0.5, 0.5]], "relaxed_in": "r²SCAN", "before_relaxation": {"source": "a calculated one from the Alexandria database", "space_group": "Fm-3m", "cell": {"a": 6.093}, "sites": [["V", "8c", 0.25, 0.25, 0.25], ["W", "4a", 0, 0, 0], ["Ru", "4b", 0.5, 0.5, 0.5]]}}, "notes_on_the_results": {"notes": ["The relaxed crystal is itself among the listed phases, one built by analogy with a form of V₂MoRu.", "No lower state came from starting with parallel or opposed spins."]}, "run_times": {"relaxation_and_ground_state": ["The learned potential PET-OMat, first guess at the structure, which DFT may not use (4 atoms): 9 s on 4 vCPUs (AMD EPYC).", "r²SCAN single point, 9 runs: from 5 s (4 atoms, 8×8×8 k-mesh, light settings) to 15 s (8 atoms, 256 k-points, spin-polarised, light settings) on 4 vCPUs (AMD EPYC), summing to 89 s.", "r²SCAN relaxation, 2 runs (4 atoms, 4 steps): 9 s (9×9×9 k-mesh) and 16 s (16×16×16 k-mesh) on 4 vCPUs (AMD EPYC).", "r²SCAN single point with band energies (4 atoms, 9×9×9 k-mesh, bands at 132 k-points): 8 s on 4 vCPUs (AMD EPYC).", "r²SCAN single point with density of states (4 atoms, 14×14×14 k-mesh): 9 s on 4 vCPUs (AMD EPYC).", "r²SCAN+SOC single point with density of states (4 atoms, 14×14×14 k-mesh): 7 s on 16 vCPUs (AMD EPYC).", "Together these used 11 vCPU-minutes."]}}